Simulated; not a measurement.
{"formula": "CrSbF4", "space_group": "Pmn2_1", "property": "magnetic ground state among collinear orders", "method": {"name": "r²SCAN+U (U = 1 eV on Cr)", "program": "dft", "known_error": "On oxides and halides with a U in our tests, it told rightly whether a magnet has a net moment or is an antiferromagnet in 158 of 184, missed measured ordered moments by 0.3 μB on average, and gave an order to 10 of 11 that really have none. Its competing phases and elements may have used any of our builds. Put on one zero, their energies agreed within 0.13 meV per atom in nine of ten, but about one magnetic run in fifty ended in another state."}, "notes": ["The moments are spins alone, and a site's is that within a sphere whose radius is about 0.4 of its atom's shortest bond.", "The values with spin–orbit coupling rest on a further run, with no atom moved and the spins started along c. All the others leave it out.", "In our tests on five chlorides and bromides, the gap in r²SCAN with a U was up to 1.5 eV too narrow. We have tested no fluoride, whose gap may be several eV too narrow."], "caution": "Some of these results are doubtful; see the notes after them.", "structure": {"cell": {"a": 8.06, "b": 3.888, "c": 6.484}, "sites": [["Cr", "2a", 0, 0.0989, 0], ["Sb", "2a", 0, 0.8412, 0.4191], ["F", "2a", 0, 0.1263, 0.676], ["F", "2a", 0, 0.5987, 0.0011], ["F", "4b", 0.2397, 0.0957, 0.9862]], "relaxed_in": "r²SCAN+U (U = 1 eV on Cr)", "starting_structure": "a calculated one from the Alexandria database"}, "values": {"magnetic_order": "antiferromagnetic", "kind_of_order_is_decided_in_this_method": true, "net_moment_μB_per_formula_unit": 0.0, "site_moments_μB": {"Cr": [2.75, -2.75], "Sb": [0.05, -0.05]}, "with_spin_orbit": {"sizes_of_spin_moments_μB": {"Cr": 2.74}}, "without_it_on_the_same_k_points": {"sizes_of_spin_moments_μB": {"Cr": 2.75}}, "list_of_orders": [{"order": "the ground state's order (spins opposed in all of the Cr–Cr pairs at 3.92 Å, none at 5.19 Å and none at 6.36 Å)", "energy_meV_per_magnetic_atom": -17.5}, {"order": "spins opposed in all of the Cr–Cr pairs at 3.92 Å, half at 5.19 Å and all at 6.36 Å", "energy_meV_per_magnetic_atom": -14.3}, {"order": "spins opposed in all of the Cr–Cr pairs at 3.92 Å, half at 5.19 Å and none at 6.36 Å", "energy_meV_per_magnetic_atom": -10.6}, {"order": "spins opposed in all of the Cr–Cr pairs at 3.92 Å, all at 5.19 Å and none at 6.36 Å", "energy_meV_per_magnetic_atom": -3.5}, {"order": "parallel spins", "energy_meV_per_magnetic_atom": 0}]}, "ground_state": {"method": "r²SCAN+U", "program": "dft", "energy_above_hull_meV_per_atom": 292}, "notes_on_the_results": {"notes": ["By their coarse meshes of k-points, the list's energies can be several meV off.", "In a separate calculation of its elastic constants at 0 K, a strain lowered the structure's energy, so it came out mechanically unstable. These values are for it undistorted.", "Started from a learned potential's guess instead, DFT relaxes the crystal into another form, with space group Pnnm and 16.69 Å³ per atom, which is 6 meV per atom lower, and which the energy above the hull doesn't count. That form is antiferromagnetic, with moments of up to 3.09 μB within atomic spheres.", "Spins are opposed in all of the Cr–Cr pairs at 3.89 Å and in none at 5.23 Å. The pairs that F bridges at over 140° are Cr–F–Cr at 3.89 Å (180°), all opposed.", "This is the lowest state found from nine collinear starts. The list's distances and energies, per Cr, are from rougher runs with fewer k-points, on the structure relaxed from parallel spins. With the two compared states relaxed and with the full k-points, this state lies 28 meV per Cr below parallel spins. The list leaves out further states, from +6.2 up."]}}